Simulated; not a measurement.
{"formula": "InGaO2", "space_group": "R-3m", "property": "orbital make-up of the electronic states", "method": {"name": "r²SCAN, with Löwdin's projections of the states", "program": "our DFT code", "known_error": "In our tests on 61 crystals, our DFT code and VASP agreed within 0.05 eV on a centre and 1 point on a share nine times in ten, but another choice of orbitals often changes a share by 10 to 60% of itself, and typically moves a centre by 0.1 eV, or by 0.3 for an early metal's d and 0.7 for a metal's p."}, "notes": ["Our DFT code projects the states on free atoms' orbitals, made orthogonal by Löwdin's method, and our own script averages over energy, so counts and shares are approximate.", "A shell's centre is the mean energy of the middle 80% of its filled states, over all its element's atoms, and its marks are the means around their 10% and 90% points. Its count includes its share of the bonds, so a formally empty shell has one too.", "What a shell has below the lowest energy that is counted, as in the 2s bands of N, O and F, is left out, so its count can be short.", "Energies are from the Fermi level, and states are counted down to −12 eV, or −17 for In 5s and Ga 4s. A shell may have gaps between its marks, so its centre is a mean and needn't be a level. Weight in a distant band can pull a mark far out, and the centre too.", "Densities of states are of both spins, and are converged to about 5%, except beside narrow peaks and in dips. Those at the Fermi level are averaged over about 0.1 eV, so beside a steep edge they take in its tail.", "The rest of the states lies in shells that aren't named, such as most elements' outer s, or in no orbital, as between the atoms.", "These states are calculated without spin–orbit coupling, which would split In 5p."], "caution": "The crystal's structure or ground state is in some doubt; see the notes after the results.", "structure": {"cell": {"a": 2.988, "c": 19.594}, "sites": [["In", "3a", 0, 0, 0], ["Ga", "3b", 0, 0, 0.5], ["O", "6c", 0, 0, 0.1151]], "relaxed_in": "r²SCAN", "starting_structure": "a calculated one from the Alexandria database"}, "values": {"filled_shells": {"In 5s": {"electrons_per_atom": 0.8, "centre_eV": -6.53, "lower_mark_eV": -9.2, "upper_mark_eV": -3.0}, "In 5p": {"electrons_per_atom": 1.5, "centre_eV": -3.94, "lower_mark_eV": -7.8, "upper_mark_eV": -1.3}, "Ga 4s": {"electrons_per_atom": 0.5, "centre_eV": -7.64, "lower_mark_eV": -8.3, "upper_mark_eV": -5.7}, "Ga 4p": {"electrons_per_atom": 0.7, "centre_eV": -5.56, "lower_mark_eV": -7.2, "upper_mark_eV": -3.7}, "O 2p": {"electrons_per_atom": 4.9, "centre_eV": -4.62, "lower_mark_eV": -7.5, "upper_mark_eV": -2.5}}, "states_at_the_fermi_level_per_eV_per_atom": 0.017, "mean_states_per_eV_per_atom_in_ranges_from_the_fermi_level": {"−1.5 to 0 eV": 0.039, "−0.3 to 0 eV": 0.013, "0 to 0.3 eV": 0.016, "0 to 1.5 eV": 0.095}, "shares_at_the_fermi_level_percent": {"In 5p": 52, "In 5s": 27, "O 2p": 10, "Ga 4p": 3, "Ga 4s": 1, "the rest": 6}, "states_at_the_fermi_level_per_eV_per_atom_of_its_element": {"In 5s": 0.018, "In 5p": 0.035, "Ga 4s": 0.0, "Ga 4p": 0.002, "O 2p": 0.003}}, "ground_state": {"method": "r²SCAN", "program": "our DFT code", "energy_above_hull_meV_per_atom": 49, "magnetic_order": "none"}, "notes_on_the_results": {"notes": ["Within 1.5 eV of the Fermi level the density of states, per eV and atom and averaged over about 0.1 eV, is highest (0.17) at +0.75 eV. Within 1.5 eV of the Fermi level it is lowest (0.004) at +0.05 eV.", "The remaining notes are on the crystal's structure and ground state.", "The ground state's bands, in r²SCAN, touch or overlap only slightly, and that functional can close a real gap."]}, "run_times": {"this_property": ["Our DFT code, r²SCAN single point with density of states (4 atoms, 11×11×11 k-mesh, 25×25×25 k-mesh for the density of states): 9 s on 16 vCPUs (AMD EPYC)."]}}